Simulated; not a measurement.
{"material": "amorphous SiO₂/largely crystalline HfO₂ with an oxide layer of 75% Ce and 25% Ga", "family": "dipole layers between amorphous silica and largely crystalline hafnia", "design": {"dopant": "Ce", "codopant": "Ga", "share": 25}, "added_cations_1e14_per_cm2": {"Ce": 5.44, "Ga": 1.81}, "method": "Learned potentials made this structure. NEP89 quenched the two films, and PET-MAD relaxed them, and then, with every mass set to 25 u, melted the middle of the stack at 5000 K, held it at 3200 K for 4.5 ps, cooled it to 1400 K in 9 ps and then to 100 K, and relaxed it. r²SCAN at 500 eV (PAW, Γ point, dipole correction) then relaxed it for up to 12 steps, towards 0.12 eV/Å. Atoms tagged 0 stayed where the potentials put them, and those tagged 2 moved as one body. The undoped stacks' and crystalline oxides' values were calculated beforehand in the DFT code, with the same PAW files. A threshold shift is the vacuum step of a blank, which is the same stack with a layer of HfO₂, less this stack's.", "check_against_measurements": "This method missed its check: for six elements, differences between mean shifts were 0.32 V off, where 0.25 was allowed and predicting no change gives 0.44. That supports a large change's direction, and not its size. The other quantities are unchecked. No measured shift was compared for Ce. No measured shift was compared for Ga.", "limits": "There is no silicon channel, gate metal or fixed charge, and the layer was put at the interface by hand. The potentials have no explicit long-range electrostatics. PET-MAD's energies favour large dipoles more than r²SCAN's do, so it probably exaggerates differences between layers. The slab's free faces can set its gap. The melt's height is fixed by an assumed volume for each oxide, which the added thickness mostly repeats.", "note": "This is one small glass. Its step scatters from glass to glass by 0.6 to 1.2 V, depending on the layer, so only the mean of many is a prediction. A state's shares are as the DFT code divides it among the atoms, and another division would give other shares.", "zero_of_the_shifts": "The blank only adds HfO₂ to HfO₂, which should shift nothing, yet its vacuum step lies 0.26 ± 0.05 V from that of the stack with no layer, for an unknown cause. So the zero of these shifts is unsure by about that much, and those from the blank were mostly more negative than the measured ones.", "threshold_shift_of_all_cells_V": {"mean": -0.463, "standard_error": 0.065, "cells": 123, "mean_from_the_stack_with_no_layer": -0.201}, "r2SCAN": {"vacuum_step_hafnia_less_silica_eV": -1.051, "slab_gap_eV": 1.197, "highest_filled_state_shares": {"O": 0.94, "Si": 0.0, "Hf": 0.04, "Ce": 0.01, "Ga": 0.0}, "lowest_empty_state_shares": {"O": 0.03, "Si": 0.0, "Hf": 0.0, "Ce": 0.96, "Ga": 0.0}, "threshold_shift_V": -0.629, "largest_force_left_eV_per_angstrom": 0.73, "dopants": {"Ce": {"effective_coordination_number": 5.09, "oxygen_bond_angstrom": 2.251, "share_of_its_oxygens_on_Si": 0.45, "share_of_its_oxygens_on_Hf": 0.59}, "Ga": {"effective_coordination_number": 4.62, "oxygen_bond_angstrom": 1.908, "share_of_its_oxygens_on_Si": 0.1, "share_of_its_oxygens_on_Hf": 0.8}}, "Si_O_Si_bridges": 41, "oxygens_on_one_Si": 14, "O_O_bonds": 0}, "structure_from_the_learned_potentials": {"cell_angstrom": [10.5, 10.5, 30.0], "elements": "O O Si O O Si O Si Si O O O Si O O O O O O O O O O Si O O O O O Si Si O Si Si O O O O Si O O O O Si Si O Si Si Si O O Si Si O Si O O O Si O O O Si O Si O O Si O O O Si O O Hf O O O Hf O Hf O O O O O O Hf O O Hf O O O O O Hf O Hf O Hf O Hf O Hf Hf O Hf Hf Hf O Hf O O Hf O O Hf O Hf O Hf O O O O O O O O Hf Hf O Hf O O O O Hf O Hf O O O O O O O O O O O O Ce Ce Ga Ce Ce O O O Ce O O Ce O Ga", "tags": "10111001000001111011110001100110010111100010001010000010110100100001101012122121121112211211112112221122221222212121212211221221111211122221121211111111111111111111111", "positions_angstrom": [[5.359, 8.502, 15.18], [4.267, 9.809, 9.084], [1.944, 2.578, 10.661], [7.788, 3.823, 19.469], [0.481, 1.883, 10.766], [1.011, 0.326, 7.037], [6.202, 9.382, 7.163], [7.607, 0.268, 11.939], [4.406, 6.244, 7.505], [1.91, 1.123, 5.935], [3.037, 5.492, 7.896], [6.726, 3.792, 5.476], [10.164, 8.204, 6.924], [1.128, 6.589, 10.32], [9.232, 4.355, 14.224], [8.597, 1.554, 12.023], [9.479, 3.859, 11.401], [7.624, 4.59, 7.894], [2.443, 9.664, 11.023], [7.115, 5.648, 16.133], [2.801, 2.952, 11.966], [3.002, 1.431, 10.044], [8.337, 10.475, 8.154], [10.288, 6.881, 9.465], [7.386, 8.302, 9.202], [1.876, 3.831, 9.627], [8.531, 9.66, 11.184], [5.408, 3.419, 7.757], [9.9, 5.67, 8.459], [2.403, 9.181, 12.61], [4.528, 7.604, 14.114], [10.489, 1.35, 7.742], [3.357, 1.663, 6.462], [1.318, 6.461, 11.951], [8.288, 2.269, 6.822], [10.485, 5.843, 12.606], [1.387, 7.942, 12.596], [6.942, 7.79, 11.824], [7.99, 8.224, 10.69], [9.252, 4.658, 5.972], [2.946, 2.609, 7.743], [0.332, 9.541, 6.311], [5.122, 2.43, 13.298], [2.288, 4.052, 8.071], [7.985, 3.82, 6.504], [8.599, 2.178, 9.458], [9.413, 2.349, 10.887], [4.647, 9.438, 7.543], [2.828, 10.351, 9.617], [0.233, 6.815, 6.289], [1.908, 10.267, 8.261], [6.268, 4.406, 8.747], [8.918, 1.454, 8.06], [4.84, 5.424, 6.14], [8.409, 0.788, 16.334], [10.433, 8.205, 8.538], [9.987, 0.478, 16.056], [6.206, 3.8, 10.22], [7.622, 9.087, 7.817], [9.153, 7.123, 10.577], [4.16, 0.255, 6.69], [5.475, 5.844, 8.714], [9.252, 4.814, 12.686], [4.175, 7.852, 7.296], [10.364, 5.351, 6.927], [8.543, 8.26, 6.764], [1.026, 4.237, 7.07], [7.104, 6.746, 13.058], [3.909, 8.633, 13.018], [4.233, 2.712, 5.546], [5.543, 6.472, 13.458], [5.255, 3.833, 6.161], [2.436, 8.493, 16.326], [6.684, 0.81, 24.464], [1.574, 2.629, 20.288], [6.687, 4.309, 24.474], [1.432, 0.808, 24.465], [3.517, 6.559, 14.798], [2.728, 9.55, 24.096], [5.385, 0.838, 20.868], [1.622, 6.182, 20.382], [9.454, 2.558, 22.705], [5.66, 4.272, 20.993], [5.955, 7.612, 17.785], [5.342, 9.875, 18.807], [9.125, 7.81, 24.517], [6.732, 6.056, 22.512], [4.052, 0.923, 19.136], [0.288, 4.384, 20.869], [6.728, 9.559, 22.507], [6.558, 5.944, 20.209], [2.759, 2.436, 18.525], [2.998, 5.912, 17.586], [2.809, 7.793, 19.994], [6.733, 2.566, 22.51], [8.309, 9.165, 19.403], [6.615, 2.53, 20.417], [1.48, 6.054, 22.512], [2.73, 2.553, 24.098], [6.684, 7.811, 24.466], [9.431, 0.551, 19.282], [2.717, 4.462, 20.032], [7.98, 9.556, 24.091], [4.2, 9.552, 22.705], [0.066, 0.807, 22.991], [7.981, 2.556, 24.095], [5.399, 2.501, 18.779], [7.981, 6.056, 24.097], [2.729, 6.051, 24.1], [0.066, 7.806, 22.991], [3.874, 7.804, 24.522], [7.141, 7.913, 16.247], [3.878, 4.302, 24.524], [10.455, 2.55, 19.087], [5.315, 7.804, 22.994], [2.725, 0.875, 20.626], [4.203, 6.054, 22.712], [1.594, 9.525, 20.282], [1.432, 7.803, 24.467], [0.069, 4.307, 22.995], [0.361, 7.857, 20.904], [9.252, 5.776, 15.654], [9.125, 0.804, 24.516], [9.452, 9.558, 22.699], [0.189, 9.445, 18.794], [3.873, 0.798, 24.518], [1.483, 2.563, 22.511], [7.453, 9.939, 16.19], [5.539, 5.225, 18.642], [0.341, 6.214, 18.846], [6.631, 9.626, 20.329], [5.32, 4.306, 22.999], [7.023, 10.393, 13.386], [9.626, 4.52, 19.102], [8.438, 6.291, 19.672], [4.205, 2.556, 22.711], [1.479, 9.554, 22.508], [9.128, 4.305, 24.518], [5.314, 0.804, 22.992], [5.809, 7.765, 20.77], [3.882, 4.18, 18.192], [1.436, 4.306, 24.473], [3.94, 0.597, 15.946], [9.453, 6.056, 22.708], [7.764, 5.428, 12.431], [9.232, 4.426, 17.15], [6.319, 0.645, 11.006], [7.416, 1.895, 15.585], [2.64, 5.624, 12.326], [4.835, 3.762, 16.417], [0.509, 6.518, 15.605], [2.285, 4.26, 15.197], [8.899, 7.484, 17.086], [5.071, 2.287, 11.251], [1.686, 10.287, 15.962], [9.522, 7.745, 18.864], [6.865, 3.784, 17.0], [5.622, 0.539, 14.858], [8.275, 1.359, 17.86], [1.967, 10.23, 13.756], [7.899, 0.919, 20.524], [3.599, 4.35, 13.78], [2.729, 10.004, 18.46], [7.978, 7.238, 14.352], [3.98, 8.123, 17.997], [0.264, 0.712, 20.853], [2.158, 6.077, 15.959]]}, "structure_after_r2SCAN": {"cell_angstrom": [10.5, 10.5, 30.0], "elements": "O O Si O O Si O Si Si O O O Si O O O O O O O O O O Si O O O O O Si Si O Si Si O O O O Si O O O O Si Si O Si Si Si O O Si Si O Si O O O Si O O O Si O Si O O Si O O O Si O O Hf O O O Hf O Hf O O O O O O Hf O O Hf O O O O O Hf O Hf O Hf O Hf O Hf Hf O Hf Hf Hf O Hf O O Hf O O Hf O Hf O Hf O O O O O O O O Hf Hf O Hf O O O O Hf O Hf O O O O O O O O O O O O Ce Ce Ga Ce Ce O O O Ce O O Ce O Ga", "tags": "10111001000001111011110001100110010111100010001010000010110100100001101012122121121112211211112112221122221222212121212211221221111211122221121211111111111111111111111", "positions_angstrom": [[5.222, 8.476, 15.236], [4.267, 9.809, 9.084], [1.893, 2.558, 10.673], [7.637, 3.998, 18.816], [0.436, 1.871, 10.807], [1.011, 0.326, 7.037], [6.202, 9.382, 7.163], [7.49, 0.325, 11.852], [4.406, 6.244, 7.505], [1.91, 1.123, 5.935], [3.037, 5.492, 7.896], [6.726, 3.792, 5.476], [10.164, 8.204, 6.924], [1.078, 6.54, 10.395], [8.994, 4.324, 14.061], [8.54, 1.564, 12.042], [9.412, 3.878, 11.3], [7.624, 4.59, 7.894], [2.428, 9.625, 11.016], [7.082, 5.859, 15.856], [2.704, 2.941, 12.006], [2.958, 1.407, 10.068], [8.337, 10.475, 8.154], [10.288, 6.881, 9.465], [7.386, 8.302, 9.202], [1.886, 3.805, 9.631], [8.45, 9.697, 11.183], [5.408, 3.419, 7.757], [9.9, 5.67, 8.459], [2.331, 9.163, 12.604], [4.435, 7.547, 14.146], [10.489, 1.35, 7.742], [3.357, 1.663, 6.462], [1.145, 6.448, 12.044], [8.288, 2.269, 6.822], [10.204, 5.94, 12.584], [1.265, 7.964, 12.602], [6.818, 7.801, 11.697], [7.963, 8.249, 10.675], [9.252, 4.658, 5.972], [2.946, 2.609, 7.743], [0.332, 9.541, 6.311], [4.939, 2.372, 13.279], [2.288, 4.052, 8.071], [7.985, 3.82, 6.504], [8.599, 2.178, 9.458], [9.368, 2.336, 10.89], [4.647, 9.438, 7.543], [2.817, 10.326, 9.616], [0.233, 6.815, 6.289], [1.908, 10.267, 8.261], [6.268, 4.406, 8.747], [8.918, 1.454, 8.06], [4.84, 5.424, 6.14], [8.287, 0.938, 15.835], [10.433, 8.205, 8.538], [9.842, 0.61, 15.504], [6.2, 3.782, 10.212], [7.622, 9.087, 7.817], [9.144, 7.174, 10.564], [4.16, 0.255, 6.69], [5.475, 5.844, 8.714], [9.04, 4.821, 12.542], [4.175, 7.852, 7.296], [10.364, 5.351, 6.927], [8.543, 8.26, 6.764], [1.026, 4.237, 7.07], [6.963, 6.756, 12.905], [3.799, 8.541, 13.032], [4.233, 2.712, 5.546], [5.444, 6.489, 13.414], [5.255, 3.833, 6.161], [2.294, 8.47, 16.113], [6.596, 1.029, 23.851], [1.524, 2.776, 19.727], [6.599, 4.528, 23.861], [1.345, 1.026, 23.851], [3.51, 6.471, 14.902], [2.64, 9.769, 23.482], [5.3, 1.019, 20.215], [1.649, 6.28, 19.709], [9.366, 2.776, 22.092], [5.55, 4.507, 20.354], [6.298, 7.699, 17.806], [5.416, 10.076, 18.142], [9.038, 8.028, 23.903], [6.644, 6.275, 21.899], [4.011, 1.083, 18.435], [0.257, 4.584, 20.28], [6.641, 9.778, 21.894], [6.406, 6.198, 19.512], [2.615, 2.523, 17.91], [2.824, 6.251, 17.675], [2.747, 7.997, 19.646], [6.645, 2.785, 21.897], [8.392, 9.393, 18.916], [6.455, 2.752, 19.826], [1.393, 6.272, 21.899], [2.643, 2.772, 23.485], [6.597, 8.03, 23.852], [9.381, 0.85, 18.714], [2.678, 4.51, 19.477], [7.892, 9.775, 23.477], [4.113, 9.771, 22.092], [-0.021, 1.026, 22.377], [7.893, 2.774, 23.481], [5.278, 2.716, 18.122], [7.893, 6.275, 23.484], [2.642, 6.27, 23.486], [-0.022, 8.025, 22.378], [3.786, 8.022, 23.909], [7.182, 8.025, 16.075], [3.791, 4.521, 23.911], [10.382, 2.745, 18.543], [5.227, 8.023, 22.381], [2.681, 1.054, 20.003], [4.115, 6.273, 22.098], [1.545, 9.754, 19.722], [1.344, 8.022, 23.854], [-0.018, 4.526, 22.382], [0.176, 8.102, 20.146], [9.246, 5.962, 15.238], [9.037, 1.023, 23.902], [9.364, 9.776, 22.086], [0.299, 9.991, 18.049], [3.785, 1.017, 23.904], [1.395, 2.782, 21.898], [7.364, 10.066, 15.893], [5.305, 5.401, 17.972], [0.255, 6.321, 18.274], [6.632, 9.832, 19.738], [5.232, 4.525, 22.385], [6.69, 10.386, 13.179], [9.52, 4.677, 18.614], [8.355, 6.405, 19.248], [4.118, 2.775, 22.098], [1.391, 9.773, 21.895], [9.041, 4.524, 23.905], [5.227, 1.023, 22.379], [5.621, 8.012, 20.194], [3.67, 4.271, 17.52], [1.348, 4.525, 23.86], [3.822, 0.711, 16.085], [9.365, 6.275, 22.095], [7.55, 5.406, 12.259], [9.169, 4.548, 16.676], [6.31, 0.828, 10.822], [7.244, 1.953, 15.042], [2.366, 5.537, 12.569], [4.808, 3.828, 15.716], [0.517, 6.598, 15.135], [2.269, 4.404, 15.836], [9.002, 7.648, 16.731], [4.961, 2.359, 11.248], [1.455, 10.335, 15.971], [9.488, 7.84, 18.606], [6.871, 3.906, 16.51], [5.412, 0.592, 14.758], [8.228, 1.694, 17.283], [1.987, 10.247, 13.745], [7.792, 1.15, 19.908], [3.318, 4.249, 14.042], [2.815, 9.987, 18.058], [7.931, 7.351, 14.086], [4.108, 8.216, 17.778], [0.19, 0.921, 20.283], [1.992, 6.464, 16.024]]}, "run_times": ["melt and quench of 2 cells with the learned potential PET-MAD, 64 runs (167 atoms): 2,063 to 5,001 s each on 4 vCPUs (AMD EPYC, Intel Xeon).", "r²SCAN relaxation, 128 runs (167 atoms): 434 to 13,799 s each on 16 vCPUs (AMD EPYC, Intel Xeon).", "HSE06 single point, 4 runs (167 atoms): 563 to 1,136 s each on 16 vCPUs (AMD EPYC, Intel Xeon)."]}